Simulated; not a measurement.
{"formula": "La11Pd4Ag9", "space_group": "Cmmm", "property": "electric field gradients and quadrupole couplings", "method": {"name": "r²SCAN", "program": "our DFT code", "known_error": "In our tests on 74 crystals, 83 quadrupole couplings of various elements lay typically 10% from the measured ones, and within 25% four times in five, though small ones can be far off."}, "notes": ["The gradients are for atoms at rest. Vzz is the tensor's principal value of largest size. A coupling is the size of eQVzz/h, for the isotope's tabulated quadrupole moment Q (Stone, IAEA, INDC(NDS)-0833, 2021). A site's number counts its element's sites in the structure's order.", "The gradient at Pd is what is left of large parts that cancel. In our repeats of gradients over 0.3 × 10²¹ V/m² that passed our other checks, our DFT code's and VASP's sizes differed by over a quarter at 3 of 36 sites of Pd and 12 of 55 of Pt."], "caution": "Some of these results are doubtful; see the notes after them.", "structure": {"cell": {"a": 14.649, "b": 22.02, "c": 3.87}, "sites": [["La", "2a", 0, 0, 0], ["La", "4g", 0.2946, 0, 0], ["La", "4i", 0, 0.1691, 0], ["La", "4i", 0, 0.3686, 0], ["La", "8p", 0.2382, 0.172, 0], ["Pd", "8q", 0.1508, 0.4014, 0.5], ["Ag", "2c", 0.5, 0, 0.5], ["Ag", "8q", 0.1046, 0.2662, 0.5], ["Ag", "8q", 0.1393, 0.0724, 0.5]], "relaxed_in": "r²SCAN", "starting_structure": "a calculated one from the Alexandria database"}, "values": {"sites": {"La1": {"Vzz_1e21_V_per_m2": -9.26, "asymmetry": 0.69, "Vzz_axis": "along a", "isotope": "139La", "quadrupole_coupling_size_MHz": 46.1, "highest_NQR_line_MHz": 9.39}, "La2": {"Vzz_1e21_V_per_m2": 1.46, "asymmetry": 0.19, "Vzz_axis": "along b", "isotope": "139La", "quadrupole_coupling_size_MHz": 7.25, "highest_NQR_line_MHz": 1.55}, "La3": {"Vzz_1e21_V_per_m2": 11.7, "asymmetry": 0.27, "Vzz_axis": "along a (towards a neighbouring La)", "isotope": "139La", "quadrupole_coupling_size_MHz": 58.3, "highest_NQR_line_MHz": 12.4}, "La4": {"Vzz_1e21_V_per_m2": 0.7, "asymmetry": 0.5, "Vzz_axis": "along b", "isotope": "139La", "quadrupole_coupling_size_MHz": 3.49, "highest_NQR_line_MHz": 0.728}, "La5": {"Vzz_1e21_V_per_m2": -7.9, "asymmetry": 0.56, "Vzz_axis": "along c", "isotope": "139La", "quadrupole_coupling_size_MHz": 39.4, "highest_NQR_line_MHz": 8.16}, "Pd": {"Vzz_1e21_V_per_m2": 8.88, "asymmetry": 0.24, "isotope": "105Pd", "quadrupole_coupling_size_MHz": 142, "highest_NQR_line_MHz": 42.0}, "Ag1": {"Vzz_1e21_V_per_m2": 9.17, "asymmetry": 0.31}, "Ag2": {"Vzz_1e21_V_per_m2": 2.8, "asymmetry": 0.21}, "Ag3": {"Vzz_1e21_V_per_m2": -4.09, "asymmetry": 0.18}}}, "ground_state": {"method": "r²SCAN", "program": "our DFT code", "energy_above_hull_meV_per_atom": 16, "magnetic_order": "none"}, "notes_on_the_results": {"notes": ["At La2, a coarser mesh of k-points changes the gradient by 5%.", "At La4, a coarser mesh of k-points changes the gradient by 18%.", "At Pd, Ag1, Ag2 and Ag3, a coarser mesh of k-points may change the gradient by up to a quarter, or by 0.04 × 10²¹ V/m² where it is small."]}, "run_times": {"this_property": ["Our DFT code, r²SCAN single point with electric field gradients, 2 runs (24 atoms): 39 s (168 k-points) and 59 s (288 k-points) on 16 vCPUs (Intel Xeon)."]}}